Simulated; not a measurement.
{"formula": "BaCoO3", "space_group": "P6_3/mmc", "property": "magnetocrystalline anisotropy and orbital moments", "method": {"name": "r²SCAN with spin–orbit coupling, by second variation with a local stand-in for r²SCAN's exchange–correlation kernel in the spins' response", "program": "dft", "known_error": "On insulators with first-row d³ or high-spin d⁵ ions in our tests, it missed the measured anisotropy by up to 0.35 meV per magnetic atom."}, "notes": ["These values belong to the calculated collinear order, which may well not be the real one, and another order would have others.", "The finest k-mesh has 3,136 points, with 82 empty bands and a smearing of 0.1 eV.", "The remaining notes are on the crystal's structure and ground state.", "In our tests on oxides, the gap in r²SCAN with a U missed measured ones by 0.5 eV on average, and was about as often too wide as too narrow.", "r²SCAN+U can choose the wrong magnetic order, or give one to a crystal that really has none."], "caution": "Some of these results are doubtful; see the notes after them.", "values": {"anisotropy_constant_MJ_per_m3": null}, "structure": {"cell": {"a": 5.668, "c": 4.76}, "sites": [["Ba", "2c", "1/3", "2/3", 0.25], ["Co", "2a", 0, 0, 0], ["O", "6h", 0.8523, 0.7046, 0.25]], "relaxed_in": "r²SCAN+U (U = 2.3 eV on Co)", "starting_structure": "a calculated one from the Materials Project"}, "ground_state": {"method": "r²SCAN+U", "program": "dft", "energy_above_hull_meV_per_atom": 0, "magnetic_order": "ferromagnetic", "kind_of_order_is_decided_in_this_method": false}, "notes_on_the_results": {"notes": ["None of the figures below is given as a value, since r²SCAN loses the gap that the crystal has in its ground state.", "Spin–orbit coupling is added to the collinear state by second variation. In r²SCAN the spin moments within atomic spheres are Co 0.78; O 0.07 and 0.04 μB. This calculation leaves out the U, so its moments and gap differ from the ground state's. The net spin moment gives μ₀M = 0.18 T.", "The easiest direction comes out as c. Spins along [120] cost 0.41 meV per magnetic atom more, and along a, the hardest, 0.43. The barrier between the first two is K = 0.98 MJ/m³, to within about 0.05 from the k-points and their smearing.", "Orbital moments within atomic spheres, in second variation, with the spins along c and then along [120], and positive where parallel to the atom's spin: Co 0.059 and 0.020; O 0.003 and 0.003 μB.", "The remaining notes are on the crystal's structure and ground state.", "The magnetic order is undecided, since the lowest states are too close to rank with confidence.", "The gap depends on the order: in r²SCAN+U and on the same k-points, another state, with opposed spins and no net moment, has a gap that is 0.05 eV wider."]}, "run_times": {"this_property": ["r²SCAN single point with force-theorem magnetic anisotropy, 2 runs (10 atoms, 64 k-points, spin-polarised): 28 to 31 s each on 4 vCPUs (Intel Xeon).", "r²SCAN single point with force-theorem magnetic anisotropy, 4 runs (10 atoms, 392 k-points, spin-polarised): from 25 s to 78 s (3,136-point k-mesh for the non-self-consistent bands) on 16 vCPUs (AMD EPYC), summing to 3.2 min.", "pymatgen, Ewald sums of magnetic dipoles: 1 s on 4 vCPUs (Intel Xeon).", "Together these used 55 vCPU-minutes."]}}